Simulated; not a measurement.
{"formula": "Cu2CdGeS4", "space_group": "Pmn2_1", "property": "the band gap in LAK, TASK, mTASK or HLE17, semilocal stand-ins for a hybrid", "method": {"name": "a meta-GGA made for gaps, starting from the crystal as relaxed in r²SCAN", "program": "VASP 6.6.1", "settings": {"functional": "mTASK"}, "run_in": "mTASK", "in_general": "Each meta-GGA is self-consistent on the ground state's structure and magnetic order, without spin–orbit coupling. Against measured gaps, our mean signed errors for s–p semiconductors and for insulators over 4.5 eV were: TASK +0.1 and −0.5 eV, mTASK +0.4 and +0.5, LAK −0.2 and −2.4, HLE17 −0.3 and −1.7, and r²SCAN −0.6 and −2.5. All were low for oxides with empty d shells, and TASK averaged −0.7 in oxides and fluorides. VASP gives the levels, and our own scripts find the band edges. Any check in GPAW calls Libxc through a wrapper of our own for LAK and HLE17, and makes some of its PAW files afresh."}, "structure": {"cell": {"a": 7.698, "b": 6.536, "c": 6.293}, "sites": [["Cu", "4b", 0.2494, 0.172, 0], ["Cd", "2a", 0, 0.3423, 0.498], ["Ge", "2a", 0, 0.6776, 0.9958], ["S", "2a", 0, 0.3451, 0.9027], ["S", "2a", 0, 0.7047, 0.3523], ["S", "4b", 0.2304, 0.8449, 0.863]], "relaxed_in": "r²SCAN", "starting_structure": "a measured one from the Crystallography Open Database"}, "values": {"band_gap_in_mTASK_in_eV": 1.49, "excess_of_the_least_direct_gap_over_the_band_gap_in_mTASK_in_eV": 0}, "notes_on_the_results": {"notes": ["Band gap in mTASK, by VASP, on the structure that r²SCAN gave: 1.49 eV, direct, at Γ.", "Band gap in r²SCAN itself, by our DFT code in the ground state: 0.81 eV, direct, at Γ."]}, "run_times": {"this_calculation": ["VASP, mTASK ground state and band-edge search (16 atoms, 72 k-points): 19 min on 16 vCPUs (Intel Xeon)."]}}